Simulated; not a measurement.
{"step": "C2H5* → C2H4* + H*", "face": "Pt(111)", "about": "Part of a network of reactions for the thermal atomic layer deposition of Pt on itself. The slab was cut from the crystal at rev-vdW-DF2's lattice (a = 3.954 Å), and is 6.8 Å thick, with its lowest 50% of atoms held. In rev-vdW-DF2's tests of this slab with Cl, CO and an adatom, a finer k-mesh than the energies' moved an energy of adsorption by up to 0.02 eV (1.5%), a wider cell (where the site was the same) by 0.03 eV (1.7%), and more held layers by 0.04 eV (2.7%), where the percentages are of those energies' mean size.", "method": "Plane-wave PAW DFT in our DFT code. rev-vdW-DF2 made the structures and vibrations, from starts that learned potentials proposed, and r²SCAN+rVV10, optB88-vdW and RPBE are single points on those structures. optB88-vdW is close kin to rev-vdW-DF2, so their agreement shows little, and RPBE has no dispersion, so it binds large fragments too weakly. A star marks what is adsorbed. Each fragment is alone in its cell on a clean face, where a film that grows is crowded and rough. Energies are electronic, with no zero-point energy unless they say so. The slab is Pt76, with its lowest 38 atoms held, in a cell of 1.29 nm² by 25 Å, with a dipole correction. Its k-mesh is 2×2 shifted for structures and 3×3 shifted for energies, which are extrapolated from a Gaussian smearing of 0.2 eV. Each energy had a search for lower electronic states. rev-vdW-DF2's also tested for a magnet, and the other methods have spin only where it found one. Wavenumbers are with the slab held still, so by the reduced mass the stretch of a bond to one of its atoms is too low, by up to about half where that atom is much the lighter. Reactants and products are each at their lowest found, and apart, from runs that aren't among those timed here. Atoms count as bonded within 1.22 times the sum of their covalent radii plus 0.1 Å, and hollows of different stacking aren't told apart.", "search": "The learned potential PET-MAD began 18 scans and 40 guesses with the bonds half made, and refined the lowest, which it also tried at 24 other places. Another learned potential climbed from 32 copies of the lowest tops. DFT tried 2 of the lowest paths, and a lower one may exist. Moves between sites and conformers are taken to be faster than the step. One calculator jumped between all these structures, which is the likely cause of any warning on its trajectory's energy.", "known_errors": ["Against 15 barriers of small molecules on Ru, Rh, Ir and NiAl, derived from measurements (three are those of functionals that match molecular beams, one of them RPBE), the mean absolute error was 0.41 eV (46% of the mean size) in rev-vdW-DF2, 0.50 (55%) in r²SCAN+rVV10, 0.35 (39%) in optB88-vdW and 0.16 (18%) in RPBE. On average rev-vdW-DF2 put the 7 from the gas 0.56 eV (77%) too low, the 5 splittings on the surface 0.29 eV (31%) too low and the 3 recombinations 0.28 eV (22%) too high. In rev-vdW-DF2, 29 differences between them of over 0.2 eV (0.87 on average) were 58% off, and 86% had the right sign. So rev-vdW-DF2 missed our pass mark (0.2 eV and 25%, with differences under 50% off and 85% right in sign). RPBE met it. Trends between faces are barely tested. No measured case had a halogen, a precursor or a large ligand, or was on Mo or a silicide.", "A random 162 steps were searched again on PET-MAD alone, about three times as hard and from another seed. In rev-vdW-DF2 its top was over 0.1 eV lower (about 14% of a typical barrier) in 24, and that much higher in 11. Only 10 of the lower ones were converged saddles that lead to the products, and those were at most 0.5 eV lower.", "As a test of the program alone, VASP made r²SCAN+rVV10 single points on the same structures for 1099 steps of smaller fragments without spin. Its barriers differed from our DFT code's by a mean 0.004 eV (0.6% of their mean size), and by at most 0.03."], "outcome": "The top is a saddle that was converged on DFT's forces, with a negative curvature along its mode. DFT relaxations from its two sides gave the structures before and after it. Those could stop at 0.05 eV/Å, so either may be a shelf and no true minimum.", "top_above_the_reactants_eV": {"rev-vdW-DF2": 0.61, "r²SCAN+rVV10": 0.56, "optB88-vdW": 0.73, "RPBE": 0.82, "range": "0.26 eV, 38% of their mean size (0.17 eV without RPBE)"}, "reaction_energy_eV": {"rev-vdW-DF2": -0.29, "r²SCAN+rVV10": -0.41, "optB88-vdW": -0.17, "RPBE": -0.06, "range": "0.35 eV, 151% of their mean size (0.24 eV without RPBE)", "signs": "agree"}, "rates": {"about": "By transition-state theory, at kT/h over the highest in free energy of the top and the two sides, with no tunnelling, diffusion or count of equivalent paths. Where two fragments meet, a constant is per site, and is to be multiplied by both coverages. The adsorbate's atoms vibrate harmonically on a rigid slab, with imaginary modes and those under 50 cm⁻¹ raised to that, which understates the entropy of what is loosely bound.", "°C": [200, 300, 400], "forward": {"rev-vdW-DF2_zero_point_change_to_the_top_eV": -0.13, "rev-vdW-DF2_prefactor_over_the_top_at_300_°C_per_s": "1.5e+12", "log10_rate_constant_per_s": {"rev-vdW-DF2": [7.0, 7.9, 8.6], "r²SCAN+rVV10": [7.6, 8.4, 9.0], "optB88-vdW": [5.7, 6.9, 7.7], "RPBE": [4.8, 6.1, 7.1], "range": [2.8, 2.3, 1.9], "range_without_RPBE": [1.9, 1.5, 1.3]}}, "backward": {"rev-vdW-DF2_zero_point_change_to_the_top_eV": 0.01, "rev-vdW-DF2_prefactor_over_the_top_at_300_°C_per_s": "1.4e+13", "log10_rate_constant_per_s": {"rev-vdW-DF2": [3.4, 5.1, 6.4], "r²SCAN+rVV10": [2.6, 4.5, 5.8], "optB88-vdW": [3.3, 5.1, 6.3], "RPBE": [3.7, 5.4, 6.6], "range": [1.1, 0.9, 0.8], "range_without_RPBE": [0.8, 0.6, 0.6]}}}, "in_rev-vdW-DF2": {"apart": {"C2H5*": "C to 1 Pt", "C2H4*": "C to 1 Pt (×2)", "H*": "H to 3 Pt"}, "along_the_path": {"before": {"eV_against_the_top_on_the_structures_mesh": -0.62, "parting_C4–H5_Å": 1.1, "bonded": "C to 1 Pt"}, "top": {"eV_against_the_top_on_the_structures_mesh": 0.0, "parting_C4–H5_Å": 1.53, "bonded": "C to 1 Pt (×2); H to 1 Pt"}, "after": {"eV_against_the_top_on_the_structures_mesh": -0.81, "parting_C4–H5_Å": 2.77, "bonded": "C to 1 Pt (×2); H to 3 Pt"}}, "at_the_top": {"bonds_to_the_slab_Å": {"C1–Pt(s)": [2.09], "C4–Pt(s)": [2.28], "H5–Pt(s)": [1.61]}, "own_bonds_Å": {"C1–H2": 1.1, "C1–H3": 1.1, "C1–C4": 1.5, "C4–H6": 1.1, "C4–H7": 1.09}, "bader_charge_e": 0.19, "bader_charges_e": {"C1": -0.04, "H2": 0.04, "H3": 0.05, "C4": -0.08, "H5": 0.1, "H6": 0.06, "H7": 0.07}, "work_function_eV": {"clean": 5.95, "with_it": 5.27}, "d_band_centre_of_the_bonded_atoms_when_clean_eV": -2.18, "largest_move_of_a_slab_atom_Å": 0.16, "wavenumbers_cm-1": "804i 115 132 179 258 407 556 647 811 988 1000 1045 1134 1192 1382 1403 2028 2930 2950 3024 3055", "structure_Å": "C1 0.00 0.00 2.16; H2 0.99 -0.26 2.56; H3 -0.79 -0.64 2.59; C4 -0.33 1.45 2.32; H5 0.30 2.63 1.57; H6 0.32 1.95 3.06; H7 -1.38 1.68 2.54; Pt(s) 0.03 -0.58 0.16; Pt(s) -0.30 2.16 0.15"}}, "run_times": ["a search for a fragment's poses with the learned potential PET-MAD (83 atoms): 139 s on 16 vCPUs (AMD EPYC).", "a search for a step's saddles with the learned potential PET-MAD (83 atoms): 693 s on 16 vCPUs (AMD EPYC).", "rev-vdW-DF2 search for a saddle and its ends in our DFT code, with the learned potential PET-MAD choosing the steps (83 atoms): 901 s on 16 vCPUs (AMD EPYC).", "rev-vdW-DF2 relaxation of a slab in our DFT code (76 atoms): 85 s on 16 vCPUs (Intel Xeon).", "rev-vdW-DF2 single point on a slab in our DFT code, with a search for lower electronic states, 3 runs (76 to 83 atoms): 26 to 482 s each on 16 vCPUs (AMD EPYC).", "r²SCAN+rVV10 single point on a slab in our DFT code, with a search for lower electronic states, 2 runs (76 to 83 atoms): 201 to 450 s each on 16 vCPUs (AMD EPYC, Intel Xeon).", "optB88-vdW single point on a slab in our DFT code, with a search for lower electronic states, 2 runs (76 to 83 atoms): 97 to 106 s each on 16 vCPUs (AMD EPYC, Intel Xeon).", "RPBE single point on a slab in our DFT code, with a search for lower electronic states, 2 runs (76 to 83 atoms): 79 to 88 s each on 16 vCPUs (Intel Xeon).", "searches for saddles and their ends with a learned potential, and not DFT (83 atoms): 22 s on one shared H100.", "rev-vdW-DF2 force constants of an adsorbate by finite differences in our DFT code, 2 runs (83 atoms): 516 to 594 s each on 16 vCPUs (AMD EPYC)."]}